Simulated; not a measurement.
{"formula": "BaNiO3", "space_group": "P6_3/mmc", "property": "Pockels effect", "method": {"name": "the symmetry of the structure as r²SCAN+U (U = 2.4 eV on Ni) relaxed it, within 0.03 Å", "program": "dft", "known_error": "It is exact for that structure, but the relaxation can lose a weak distortion, and can't find one that the starting structure's symmetry forbids."}, "notes": ["The remaining notes are on the crystal's structure and ground state.", "In a compound of low-spin Fe, Co or Ni without moments, the gap in r²SCAN+U can be too wide as well as too narrow."], "values": {"largest_r_pm_per_V": 0.0, "largest_n3r_pm_per_V": 0.0, "largest_n3r_over_the_permittivity_along_the_field_pm_per_V": 0.0}, "structure": {"cell": {"a": 5.65, "c": 4.779}, "sites": [["Ba", "2c", "1/3", "2/3", 0.25], ["Ni", "2a", 0, 0, 0], ["O", "6h", 0.8531, 0.7062, 0.25]], "relaxed_in": "r²SCAN+U (U = 2.4 eV on Ni)", "starting_structure": "a calculated one from the Materials Project"}, "ground_state": {"method": "r²SCAN+U", "program": "dft", "energy_above_hull_meV_per_atom": 0, "magnetic_order": "none"}, "notes_on_the_results": {"notes": ["It is zero, since the crystal has an inversion centre.", "The remaining notes are on the crystal's structure and ground state.", "The crystal's relaxation began in space group P6_3mc with 10 atoms in the primitive cell, and ended within 0.03 Å of the higher symmetry of space group P6_3/mmc."]}}